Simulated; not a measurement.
{"formula": "La6PdTe2", "space_group": "P-62m", "property": "orbital make-up of the electronic states", "method": {"name": "r²SCAN+rVV10, with Löwdin's projections of the states", "program": "our DFT code", "known_error": "In our tests on 61 crystals, our DFT code and VASP agreed within 0.05 eV on a centre and 1 point on a share nine times in ten, but another choice of orbitals often changes a share by 10 to 60% of itself, and typically moves a centre by 0.1 eV, or by 0.3 for an early metal's d and 0.7 for a metal's p."}, "notes": ["Our DFT code projects the states on free atoms' orbitals, made orthogonal by Löwdin's method, and our own script averages over energy, so counts and shares are approximate.", "A shell's centre is the mean energy of the middle 80% of its filled states, over all its element's atoms, and its marks are the means around their 10% and 90% points. Its count includes its share of the bonds, so a formally empty shell has one too.", "Energies are from the Fermi level, and states are counted down to −12 eV, or −17 for La 5d, Te 5s and Te 5p. A shell may have gaps between its marks, so its centre is a mean and needn't be a level. Weight in a distant band can pull a mark far out, and the centre too.", "Densities of states are of both spins, and are converged to about 5%, except beside narrow peaks and in dips. Those at the Fermi level are averaged over about 0.1 eV, so beside a steep edge they take in its tail.", "The rest of the states lies in shells that aren't named, such as most elements' outer s, or in no orbital, as between the atoms. Most metals' empty p shells aren't projected on, so their neighbours' counts and shares take in part of that weight.", "The d shell of La is wide enough to take in part of the neighbours' states, so its weight in the filled states and at the Fermi level can be too high.", "The f shell of La is empty in the free atom, so its count is mixed in from other states, and its weight in the filled states and at the Fermi level depends much on the projection.", "These states are calculated without spin–orbit coupling, which would split Te 5p."], "caution": "The crystal's structure or ground state is in some doubt; see the notes after the results.", "values": {"filled_shells": {"La 5d": {"electrons_per_atom": 2.3, "centre_eV": -1.62, "lower_mark_eV": -4.8, "upper_mark_eV": -0.3}, "La 4f": {"electrons_per_atom": 0.1, "centre_eV": -1.47, "lower_mark_eV": -4.0, "upper_mark_eV": -0.2}, "Pd 4d": {"electrons_per_atom": 9.1, "centre_eV": -3.54, "lower_mark_eV": -3.9, "upper_mark_eV": -3.3}, "Te 5s": {"electrons_per_atom": 1.6, "centre_eV": -12.08, "lower_mark_eV": -12.3, "upper_mark_eV": -11.8}, "Te 5p": {"electrons_per_atom": 4.2, "centre_eV": -3.96, "lower_mark_eV": -4.6, "upper_mark_eV": -2.7}}, "states_at_the_fermi_level_per_eV_per_atom": 0.81, "mean_states_per_eV_per_atom_in_ranges_from_the_fermi_level": {"−1.5 to 0 eV": 0.86, "−0.3 to 0 eV": 0.73, "0 to 0.3 eV": 0.91, "0 to 1.5 eV": 1.23}, "shares_at_the_fermi_level_percent": {"La 5d": 73, "La 4f": 9, "Te 5p": 2, "Pd 4d": 2, "the rest": 13}, "states_at_the_fermi_level_per_eV_per_atom_of_its_element": {"La 5d": 0.89, "La 4f": 0.11, "Pd 4d": 0.15, "Te 5s": 0.014, "Te 5p": 0.079}}, "structure": {"cell": {"a": 8.864, "c": 4.104}, "sites": [["La", "3f", 0.4195, 0, 0], ["La", "3g", 0.754, 0, 0.5], ["Pd", "1a", 0, 0, 0], ["Te", "2d", "1/3", "2/3", 0.5]], "relaxed_in": "r²SCAN+rVV10", "starting_structure": "a calculated one from the Alexandria database"}, "ground_state": {"method": "r²SCAN+rVV10", "program": "our DFT code", "energy_above_hull_meV_per_atom": 13, "magnetic_order": "ferrimagnetic", "kind_of_order_is_decided_in_this_method": false}, "notes_on_the_results": {"notes": ["Within 1.5 eV of the Fermi level the density of states, per eV and atom and averaged over about 0.1 eV, is highest (2.22) at the upper end of that range. Within 1.5 eV of the Fermi level it is lowest (0.26) at the lower end of that range.", "The remaining notes are on the crystal's structure and ground state.", "Learned potentials relaxed some other structures of this formula and put them higher, and DFT didn't calculate them, so one may still be lower.", "The magnetic order is undecided, since a rougher run with opposed spins, which are slight within the atomic spheres, ended near or below parallel spins and wasn't followed up. DFT often gives a metal weak moments that the real one lacks, so this one's may not be real.", "In its magnetic order, a distortion shifts atoms by up to 0.02 Å, which is averaged out in the structure that is given."]}, "run_times": {"this_property": ["Our DFT code, r²SCAN+rVV10 single point with density of states, with its SCF unconverged (18 atoms, 108 k-points, 640-point k-mesh for the density of states, spin-polarised): 14 min on 16 vCPUs (Intel Xeon).", "Our DFT code, r²SCAN+rVV10 single point with density of states (18 atoms, 108 k-points, 640-point k-mesh for the density of states, spin-polarised): 22 min on 32 vCPUs (AMD EPYC).", "Together these used 16 vCPU-hours."]}}